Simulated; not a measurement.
{"formula": "ZnS", "space_group": "P6_3mc", "property": "point defect", "of": {"defect": "Li on Zn's site", "site": ["Zn", "2b", "1/3", "2/3", 0.1249]}, "method": {"name": "r²SCAN supercell at one k-point, searched from several starting structures in PBEsol, corrected for its size, and set against HSE06's band edges", "program": "VASP 6.6.1, with our DFT code for the band edges and the permittivity, and pydefect 0.10.1 for the correction", "known_error": "Twenty-four acceptors' levels were 0.26 eV from measured ones on average, and mostly too deep, and localised holes were up to 0.8 eV too deep; formation energies were 0.5 eV off for Schottky and Frenkel pairs, nearly all in halides, and a like calculation of neutral oxygen vacancies was 0.8 eV off."}, "notes": ["The remaining notes are on the crystal's structure and ground state.", "The gap in r²SCAN is typically 20 to 30% too narrow, by our tests."], "caution": "Some of these results are doubtful; see the notes after them.", "values": {"host_band_gap_eV": 3.39, "stable_charges": [0, -1], "further_charges_may_be_stable": true, "transition_levels": [{"charges": "0/-1", "above_valence_band_eV": 0.43, "below_conduction_band_eV": 2.95}], "formation_energy_with_fermi_level_at_valence_band_top_eV": {"+1": 1.38, "0": 1.1, "-1": 1.53}, "formation_energy_with_fermi_level_in_mid_gap_eV": -0.16, "growth_for_these_energies": {"favours_the_defect": "most", "chemical_potentials_from_elements_at_0_K_eV": {"Li": -2.27, "Zn": -1.96}, "in_equilibrium_with": ["elemental S", "solid Li₂S from the Materials Project"]}, "unpaired_electrons": {"0": 1, "-1": 0}}, "measured": ["Measured on ZnS (phase not stated): defect level above the valence band 150 meV (for Li, acceptor)."], "structure": {"cell": {"a": 3.81, "c": 24.913}, "sites": [["Zn", "2a", 0, 0, 0], ["Zn", "2b", "1/3", "2/3", 0.1249], ["Zn", "2b", "1/3", "2/3", 0.3751], ["Zn", "2b", "1/3", "2/3", 0.75], ["S", "2a", 0, 0, 0.0937], ["S", "2b", "1/3", "2/3", 0.2186], ["S", "2b", "1/3", "2/3", 0.4688], ["S", "2b", "1/3", "2/3", 0.8438]], "relaxed_in": "r²SCAN", "starting_structure": "a measured one from the Crystallography Open Database"}, "ground_state": {"method": "r²SCAN", "program": "our DFT code", "energy_above_hull_meV_per_atom": 0, "magnetic_order": "none"}, "notes_on_the_results": {"notes": ["Charges from +1 to −1 were calculated, in a supercell of 112 atoms whose images lie 10.1 Å apart. There, at one mean-value k-point, away from Γ, VASP relaxed ten defect structures with PBEsol, and then, with r²SCAN, the best at each charge that the defect held. A relaxation stops, often at its first step in the second functional, once it is predicted to gain under 4 meV more in the first or 8 meV in the second, and that gain is counted. One that runs out of steps may have up to 50 meV left. The size correction (after Kumagai and Oba) uses a static permittivity of 8.5 to 8.6 by axis. Of three sites it is on the one that is lowest at a charge of −1, by 0.00 and 0.01 eV in PBEsol. Its other charges were started only there, and on another site its levels may differ. Of the four sites that Zn has, only three were calculated.", "Aligned by the mean electrostatic potential, HSE06's valence-band top lies 0.46 eV below r²SCAN's, and its conduction-band bottom 0.20 eV above r²SCAN's, whose gap is 2.72 eV with the supercell's settings. Unless it is said below, a deep level stays put while those edges move, so its depth changes by that edge's shift.", "At the level (0/−1) the hole is localised on and around one S (one with 1 Li and 3 Zn neighbours), though it is at the point of spreading. Its energy is taken from the orbital that it empties, in the distorted cell with that orbital filled, since r²SCAN would spread it out, and moves with the valence-band top from r²SCAN to HSE06. In our tests holes that spread this far over their neighbours came out 0.2 to 0.3 eV too deep in a cell of the usual size. It isn't known whether the defect can turn positive, since no starting structure put a second hole into the first one's distortion.", "At a charge of −1, it has 4 S at 2.36 Å, where Zn had 4 S at 2.33 Å. At a charge of 0 the defect has the localised hole. 22% of its orbital is on one S, with 32% in all on four more S nearby. The first S's 3 bonds to Zn, of 2.28 Å, lengthen by 0.02 Å, and its bond to Li, of 2.36 Å, lengthens by 0.22 Å.", "At a charge of +1 it or the atoms near it can rearrange, but the best such structure that was found misses being stable by 0.28 eV where it comes nearest: it has 4 S at 2.23 to 2.37 Å, where Zn had 4 S at 2.33 Å, and lies 0.5 Å off the site, and 2 S atoms have moved 0.9 Å off their sites.", "The following capture's numbers are only for information, and aren't settled, since the carrier is loosely trapped, and in GaN such a one's emission came out 0.8 eV too low. At a charge of 0 the defect can capture an electron from the conduction-band bottom, which frees 2.95 eV. The atoms then move, by 2.1 amu^½ Å in mass-weighted distance, and give 0.25 eV to phonons, so the emission peaks at 2.70 eV. Of that relaxation, 0.05 eV is the correction for the cell's size, mostly for the ions' polarisation beyond it. The motion and its forces are only those within the cell. By the forces that set off that motion, the phonons' mean energy is 36 meV, and so the Huang–Rhys factor is 7.0. That makes the band 0.22 eV wide at half its height in the cold, and 0.29 eV at 300 K. The two states' parabolas cross 7.2 eV up, which is the classical barrier to capture without light. Any error in HSE06's gap passes into these energies.", "With the Fermi level less than 1.85 eV below the conduction-band bottom its energy is below zero, so it would form until it had pushed the Fermi level back.", "Only the nearest neighbours are listed, so longer bonds may be left out. HSE06 often makes so wide a gap too narrow, by a few tenths of an eV or, in the widest, by over 2 eV, so levels may lie further from one edge or both than is given, and one just inside the true gap may be missed. The edges' error also passes into the formation energies of charged states, and of those with a shallow or localised carrier.", "Another form of this crystal is 1 meV per atom lower, so this one may be unstable to a distortion that this supercell can't hold."]}, "run_times": {"this_property": ["Our DFT code, r²SCAN single point (16 atoms, 36 k-points): 8 s on 4 vCPUs (Intel Xeon 6975P-C).", "Our DFT code, HSE06 single point (16 atoms, 36 k-points): 28 s on 16 vCPUs (AMD EPYC).", "Our DFT code, r²SCAN single point with band energies (16 atoms, 128 k-points, bands at 4 k-points): 19 s on 4 vCPUs (Intel Xeon 6975P-C).", "Our DFT code, r²SCAN DFPT Γ-point phonons, permittivity and Born charges with their ground state (16 atoms, 98 k-points, further k-points of its own for the field's response): 97 s on 16 vCPUs (AMD EPYC).", "pydefect, finite-size charge corrections, 16 runs: 2 to 6 s each on 4 vCPUs, summing to 53 s.", "Its runs, timed or not, include those on the perfect crystal, and any on an element, but not those behind its hull of competing phases."]}}